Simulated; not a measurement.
{"formula": "Ti2VO4", "space_group": "Fdd2", "property": "surface energy and band edges", "of": {"face": "(1 1 1)", "terminations": ["Ti, with 2 O at 0.78 Å beneath it as cut", "TiO2, with VO at 0.16 Å beneath it as cut"]}, "method": {"name": "r²SCAN+U (U = 1.4 eV on Ti and 1 eV on V) on a slab, with HSE06 for the band edges that are marked so", "program": "dft"}, "notes": ["Those differ slightly, which adds to the error of any difference between the runs, and can by itself fail a check.", "The cut breaks 15.4 Ti–O (1.94 to 2.24 Å) and 3.1 V–O (2.09 Å) bonds per nm², for the two new faces together.", "The slab's two sides differ, so its energy and stress are their means, and any pair of numbers is in the order of the terminations.", "The slab is bare and stoichiometric. A learned potential (PET-OMat) chose its cut and starting positions, from which r²SCAN+U relaxed it, with its middle held.", "The remaining notes are on the crystal's structure and ground state.", "In our tests on oxides, the gap in r²SCAN with a U missed measured ones by 0.5 eV on average, and was about as often too wide as too narrow.", "r²SCAN+U can choose the wrong magnetic order, or give one to a crystal that really has none."], "caution": "Some of these results are doubtful; see the notes after them.", "structure": {"cell": {"a": 9.823, "b": 9.999, "c": 6.056}, "sites": [["Ti", "16b", 0.027, 0.2547, 0], ["V", "8a", 0, 0, 0.2346], ["O", "16b", 0.1025, 0.3315, 0.2665], ["O", "16b", 0.1226, 0.3312, 0.7272]], "relaxed_in": "r²SCAN+U (U = 1.4 eV on Ti and 1 eV on V)", "starting_structure": "a calculated one from the Alexandria database", "slab": {"atoms": 70, "thickness_A": 22.9, "surface_cell": {"a": 5.77, "b": 5.84, "gamma": 105.8}}}, "values": {"mean_surface_energy_J_per_m2": null, "ionisation_energy_eV": null, "electron_affinity_eV": null}, "ground_state": {"method": "r²SCAN+U", "program": "dft", "energy_above_hull_meV_per_atom": 49, "magnetic_order": "ferrimagnetic"}, "notes_on_the_results": {"notes": ["The slab, or the cell that it's set against, may not have kept the crystal's state of spins and orbitals, since the slab has under a quarter of that cell's gap. So its figures are unreliable, and none is given as a value.", "In the slab's middle, the orbitals that have a U started from the crystal's own filling. Near its faces they went on from a thinner slab's, which had started from that too. The free atoms were slightly shaken. Some or all of the outer Ti ions ended in another filling than the crystal's. The outer ions' other fillings weren't searched, and one may lie lower.", "The remaining notes are on the crystal's structure and ground state.", "The lowest calculated mixture of competing phases rests on the fitted energy of V, with which that metal's compounds are usually off by 0.1 eV for each of its atoms, and seldom by over 0.3. Alloys and other metal-rich compounds of V are left out in r²SCAN+U, and one of them might lower the mixture."], "on_the_method": {"known_error": "None applies, since it gives no value."}}, "run_times": {"this_property": ["The learned potential PET-OMat, first guess at the structure, which DFT may not use (14 atoms): 12 s on 4 vCPUs (AMD EPYC).", "The learned potential PET-OMat, screening and relaxations of candidate slabs, 5 runs: from 8 s (at most 96 atoms) to 3.8 min (at most 96 atoms, 13 faces) on 16 vCPUs (Intel Xeon), summing to 8.6 min.", "r²SCAN+U relaxation in a fixed cell, 3 runs (spin-polarised): from 58 s (14 atoms, 200 k-points, 5 steps) to 3.8 min (42 atoms, 16 k-points, cell with vacuum, 6 steps) on 16 vCPUs, summing to 7.7 min.", "r²SCAN+U relaxation in a fixed cell (14 atoms, 175 k-points, spin-polarised, 5 steps): 2.7 min on 4 vCPUs (Intel Xeon 6975P-C).", "r²SCAN+U single point, 3 runs (spin-polarised): from 27 s (14 atoms, 175 k-points) to 4.2 min (42 atoms, 25 k-points, cell with vacuum) on 4 vCPUs (Intel Xeon), summing to 6.0 min.", "r²SCAN+U single point (42 atoms, 25 k-points, spin-polarised, cell with vacuum): 5 s on one H100 GPU.", "r²SCAN+U relaxation in a fixed cell, 4 runs (spin-polarised): from 69 s (14 atoms, 216 k-points, 5 steps) to 48 min (112 atoms, 9 k-points, cell with vacuum, 14 steps) on 16 vCPUs (Intel Xeon), summing to 64 min.", "r²SCAN+U relaxation in a fixed cell (168 atoms, 9 k-points, spin-polarised, cell with vacuum, 13 steps): 18 min on 32 vCPUs (AMD EPYC).", "r²SCAN+U single point, 12 runs (spin-polarised): from 27 s (42 atoms, 9 k-points, cell with vacuum) to 56 min (168 atoms, 9 k-points, cell with vacuum) on 16 vCPUs (Intel Xeon), summing to 2.7 h.", "r²SCAN+U single point (14 atoms, 216 k-points, spin-polarised): 62 s on 4 vCPUs (Intel Xeon).", "r²SCAN+U single point (168 atoms, 36 k-points, spin-polarised, cell with vacuum): 53 min on 32 vCPUs (Intel Xeon).", "r²SCAN+U single point with band energies, 3 runs (spin-polarised, cell with vacuum): from 6.9 min (70 atoms, 25 k-points, bands at 38 k-points) to 20 min (168 atoms, 9 k-points, bands at 14 k-points) on 16 vCPUs (Intel Xeon), summing to 34 min.", "r²SCAN+U single point with band energies, 2 runs (14 atoms, bands at 1 k-point, spin-polarised): 16 s (45 k-points) and 26 s (5×5×5 k-mesh) on 4 vCPUs (Intel Xeon).", "HSE06 single point with band energies (14 atoms, 45 k-points, bands at 5 k-points, spin-polarised): 65 s on 16 vCPUs (AMD EPYC).", "HSE06 single point, 2 runs (42 atoms, 9 k-points, spin-polarised, cell with vacuum): 48 to 65 min each on 16 vCPUs (Intel Xeon).", "r²SCAN+U single point, unfinished (168 atoms, 36 k-points, spin-polarised, cell with vacuum): 48 min on 32 vCPUs (Intel Xeon).", "r²SCAN+U single point, with its SCF unconverged (168 atoms, 9 k-points, spin-polarised, cell with vacuum): 1.8 h on 32 vCPUs (Intel Xeon).", "r²SCAN+U single point (168 atoms, 9 k-points, spin-polarised, cell with vacuum): 3.9 h on 32 vCPUs (AMD EPYC).", "Together these used 351 vCPU-hours and 5 s of an H100.", "These runs were for 5 cuts of its faces together."]}}